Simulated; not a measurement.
{"formula": "AgMg2InSe4", "space_group": "Cm", "property": "Seebeck coefficient against doping and temperature", "of": {"carriers": "holes"}, "method": {"name": "Boltzmann equation at a constant relaxation time, on r²SCAN's bands with spin–orbit coupling and without rVV10", "program": "The DFT code and BoltzTraP2 26.3.1", "known_error": "In our tests on 18 doped crystals with gaps under 1 eV in r²SCAN, it missed 76 measured coefficients by 24 μV/K in the median, and nine in ten by under 100."}, "notes": ["BoltzTraP2 interpolated the bands from 296 k-points that symmetry leaves distinct, and misses further points near the edges by about 1 meV.", "Each mass is that of one parabolic band with as many holes and the same conductivity or Seebeck coefficient. Those are of the holes alone, and count the undoped crystal's own among them.", "While one sign of carrier conducts, the coefficient depends on how the relaxation time changes with energy, and not on its length. The second set of values has scattering in proportion to the density of states, which in doped crystals missed measurements by more, nearly always falling short, and sometimes had the wrong sign.", "The highest power factor is sought among the dopings of 10¹⁷ to 10²¹ per cm³ that give the coefficient the carriers' own sign, and leave the Fermi level within 0.5 eV of the gap.", "Doping only moves the Fermi level in the static crystal's bands, which is crude at 10²¹ per cm³. Phonon drag and polarons are left out, and whether the crystal can be so doped or so heated isn't calculated.", "The remaining notes are on the crystal's structure and ground state.", "r²SCAN+rVV10 puts Cu's and Ag's filled d levels too high, so such a compound's gap is typically 0.6 to 1.1 eV too narrow, and can close."], "caution": "Some of these results are doubtful; see the notes after them.", "values": {"net_doping_per_cm3": [1e+18, 1e+19, 1e+20, 1e+21], "seebeck_coefficient_microvolt_per_K": {"300 K": [586, 388, 192, 41], "600 K": [594, 453, 257, 70], "900 K": [-114, 410, 289, 95]}, "seebeck_coefficient_with_scattering_by_density_of_states_microvolt_per_K": {"300 K": [557, 360, 167, 52], "600 K": [-228, 412, 241, 79], "900 K": [-350, -235, 256, 94]}, "seebeck_coefficient_by_axis_microvolt_per_K": {"best conducting": {"300 K": [588, 390, 195, 44], "600 K": [629, 457, 260, 73], "900 K": [91, 454, 291, 94]}, "second": {"300 K": [568, 369, 171, -27], "600 K": [399, 410, 212, 2], "900 K": [-356, 145, 239, 63]}, "third": {"300 K": [583, 386, 203, 32], "600 K": [-422, 451, 305, 194], "900 K": [-413, -301, 432, 323]}}, "conductivity_over_relaxation_time_1e18_per_ohm_m_s": {"300 K": [0.035, 0.34, 3.3, 24], "600 K": [0.031, 0.29, 2.8, 22], "900 K": [0.16, 0.28, 2.5, 20]}, "conductivity_over_relaxation_time_by_axis_1e18_per_ohm_m_s": {"best conducting": {"300 K": [0.093, 0.93, 9.0, 68], "600 K": [0.082, 0.8, 7.8, 64], "900 K": [0.26, 0.74, 7.0, 58]}, "second": {"300 K": [0.01, 0.1, 0.96, 3.1], "600 K": [0.0082, 0.069, 0.64, 2.6], "900 K": [0.12, 0.07, 0.46, 2.4]}, "third": {"300 K": [0.00031, 0.0031, 0.029, 0.26], "600 K": [0.0013, 0.003, 0.029, 0.3], "900 K": [0.083, 0.019, 0.044, 0.64]}}, "undoped_seebeck_coefficient_microvolt_per_K": {"600 K": -328, "900 K": -226}, "undoped_seebeck_coefficient_with_scattering_by_density_of_states_microvolt_per_K": {"600 K": -489, "900 K": -323}, "undoped_seebeck_coefficient_by_axis_microvolt_per_K": {"best conducting": {"600 K": -126, "900 K": -77}, "second": {"600 K": -499, "900 K": -362}, "third": {"600 K": -550, "900 K": -385}}, "undoped_conductivity_over_relaxation_time_1e18_per_ohm_m_s": {"600 K": 0.016, "900 K": 0.19}, "undoped_conductivity_over_relaxation_time_by_axis_1e18_per_ohm_m_s": {"best conducting": {"600 K": 0.024, "900 K": 0.29}, "second": {"600 K": 0.015, "900 K": 0.17}, "third": {"600 K": 0.011, "900 K": 0.12}}, "undoped_carriers_of_each_sign_per_cm3": {"600 K": 9e+16, "900 K": 1.2e+18}, "fermi_level_below_the_valence_band_top_eV": {"300 K": [-0.12, -0.06, 0.01, 0.16], "600 K": [-0.29, -0.17, -0.04, 0.15], "900 K": [-0.43, -0.29, -0.11, 0.14]}, "conductivity_mass_in_electron_masses": {"300 K": [0.81, 0.82, 0.85, 1.2], "600 K": [0.97, 0.97, 1.0, 1.3], "900 K": [1.1, 1.1, 1.1, 1.4]}, "seebeck_mass_in_electron_masses": {"300 K": [2.0, 2.0, 1.9, 1.4], "600 K": [1.7, 1.7, 1.7, 1.2], "900 K": [1.5, 1.5, 1.5, 1.1]}, "highest_power_factor_over_relaxation_time_1e10_W_per_m_K2_s": {"300 K": 13, "600 K": 22, "900 K": 28}, "doping_at_that_power_factor_per_cm3": {"300 K": 1e+20, "600 K": 3e+20, "900 K": 4e+20}, "seebeck_coefficient_at_that_power_factor_microvolt_per_K": {"300 K": 168, "600 K": 177, "900 K": 182}, "gap_of_these_bands_eV": 0.62}, "structure": {"cell": {"a": 15.444, "b": 4.238, "c": 7.34, "beta": 117.11}, "sites": [["Ag", "2a", 0, 0, 0], ["Mg", "2a", 0.2277, 0, 0.5757], ["Mg", "2a", 0.7388, 0, 0.0929], ["In", "2a", 0.4761, 0, 0.52], ["Se", "2a", 0.1876, 0, 0.2022], ["Se", "2a", 0.413, 0, 0.7843], ["Se", "2a", 0.6687, 0, 0.6945], ["Se", "2a", 0.9296, 0, 0.2799]], "relaxed_in": "r²SCAN+rVV10", "starting_structure": "a calculated one, made by putting other elements into a structure from the Materials Project or the Crystallography Open Database and relaxing it with the learned potential PET-OMat"}, "ground_state": {"method": "r²SCAN+rVV10", "program": "dft", "energy_above_hull_meV_per_atom": 36, "magnetic_order": "none"}, "notes_on_the_results": {"notes": ["The undoped crystal's own electrons and holes change the coefficient by 10 μV/K or more up to 10¹⁸ per cm³ at 600 K and up to 10¹⁹ at 900 K, and the second set's often at heavier doping and lower temperature too. Those values, of which some even have their sign reversed, hang on the gap, and on giving electrons and holes the same relaxation time. r²SCAN usually makes a gap too narrow. HSE06 gives these bands a gap of 1.15 eV.", "The bands have a gap of 0.62 eV, against a gap of 0.62 eV without spin–orbit coupling.", "Within 0.3 eV of their top, the valence bands have maxima at the zone-boundary point k = (1, 0, 0) (one valley). Here k is in the reciprocal axes of the conventional cell. Valleys with a barrier of under 15 meV between them count as one.", "The undoped values hang on the gap, and the coefficient above all on the assumption that electrons and holes have the same relaxation time. At 600 K they hold only for a perfect crystal, since a real one's defects can outnumber so few carriers. At 300 K the gap is too wide for the sums to give them.", "The values without an axis are for grains of all orientations side by side. In so low a symmetry the axes are the conductivity's principal ones, which are found anew at each doping and temperature. It can conduct under 5% as well along the second and along the third as it does at best, so the coefficient there is of little use, and a few carriers of the other sign can set it."]}, "run_times": {"this_property": ["r²SCAN single point, 2 runs (8 atoms): 10 s (48 k-points) and 22 s (200 k-points) on 4 vCPUs (AMD EPYC).", "r²SCAN single point with band energies (8 atoms, 120 k-points, bands at 146 k-points): 12 s on 16 vCPUs (AMD EPYC).", "r²SCAN single point with band energies (8 atoms, 120 k-points, bands at 21 k-points): 20 s on 4 vCPUs (AMD EPYC).", "r²SCAN+SOC single point with band energies, 4 runs (8 atoms, 96 k-points): from 18 s (bands at 5 k-points) to 61 s (bands at 152 k-points) on 16 vCPUs (AMD EPYC), summing to 2.5 min.", "BoltzTraP2, band interpolation and Boltzmann transport (8 atoms, 8 bands, 296 irreducible k-points): 19 s on 4 vCPUs (AMD EPYC).", "BoltzTraP2, band interpolation and search for valleys (8 atoms, 8 bands, 296 irreducible k-points): 18 s on 4 vCPUs (AMD EPYC).", "Together these used 49 vCPU-minutes."]}}